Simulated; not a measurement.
{"formula": "BaAg2In2", "space_group": "I4/mmm", "property": "relaxed structure and formation energy", "method": {"name": "r²SCAN", "program": "dft", "known_error": "On alloys and other crystals with few anions or none in our tests, it missed measured formation enthalpies by 0.05 eV per atom and volumes by 1.5% on average. Its competing phases and elements may have used any of our builds. Put on one zero, their energies agreed within 0.13 meV per atom in nine of ten, but about one magnetic run in fifty ended in another state."}, "notes": ["A learned potential took the relaxation's first steps, and DFT finished it. No distortion of lower symmetry was looked for, except any that an order of spins or orbitals brings, so the crystal may be unstable against one.", "The hull is built from a list of measured and predicted phases of these elements, in the same method. Most of those were relaxed by a learned potential and then loosely by DFT, which in a few left the potential's cell as it was.", "In our tests the cohesive energies of 22 transition metals missed by 0.4 eV per atom on average, and a compound carries its elements' errors in proportion.", "The states at the Fermi level are averaged over about 0.1 eV.", "The formation energy is relative to bcc Ba, fcc Ag and tetragonal In."], "values": {"formation_energy_eV_per_atom": -0.34, "energy_above_hull_meV_per_atom": 53, "cohesive_energy_eV_per_atom": 2.86, "band_gap_eV": 0.0, "states_at_fermi_level_per_eV_per_atom": 0.56, "unenhanced_sommerfeld_coefficient_mJ_per_K2_per_mol_of_atoms": 1.31, "density_g_per_cm3": 7.16, "volume_Å3_per_atom": 27.02, "magnetic_order": "none", "dimensions_of_bonding": 3, "is_polar": false, "nearest_neighbours_Å": {"Ag–Ag": 2.83, "Ag–In": 2.86, "Ba–Ag": 3.63}, "neighbours": {"Ba": "8 Ag at 3.63 Å and 8 In at 3.84 Å", "Ag": "1 Ag at 2.83 Å, 4 In at 2.86 Å and 4 Ba at 3.63 Å", "In": "4 Ag at 2.86 Å, 4 In at 3.34 Å and 4 Ba at 3.84 Å [distorted cuboctahedron]"}, "lowest_mixture_of_other_formulas": [{"formula": "BaIn2", "space_group": "Imma", "share_of_atoms": 0.6, "formation_energy_eV_per_atom": -0.655, "structure_is_from": "the Materials Project"}, {"formula": "Ag", "share_of_atoms": 0.4}], "energy_above_that_mixture_meV_per_atom": 53}, "structure": {"cell": {"a": 4.723, "c": 12.114}, "sites": [["Ba", "2a", 0, 0, 0], ["Ag", "4e", 0, 0, 0.3833], ["In", "4d", 0, 0.5, 0.25]], "relaxed_in": "r²SCAN", "before_relaxation": {"source": "a calculated one from the Open Quantum Materials Database", "space_group": "I4/mmm", "cell": {"a": 4.729, "c": 12.329}, "sites": [["Ba", "2a", 0, 0, 0], ["Ag", "4e", 0, 0, 0.3845], ["In", "4d", 0, 0.5, 0.25]]}}, "notes_on_the_results": {"notes": ["Another structure of this formula, one built by analogy with a form of BaAu₂In₂, in space group Pnma, lies 23 meV per atom below the crystal. That structure has a formation energy of −0.363 eV per atom and 26.8 Å³ per atom, and is listed with 20 atoms in its primitive cell. On its own mesh of k-points, that structure's gap is zero in r²SCAN.", "No lower state came from starting with parallel spins."]}, "run_times": {"relaxation_and_ground_state": ["The learned potential PET-MAD, first guess at the structure, which DFT may not use (5 atoms): 12 s on 4 vCPUs (AMD EPYC).", "r²SCAN single point, 5 runs (5 atoms): from 5 s (243 k-points, light settings) to 11 s (800 k-points) on 4 vCPUs (AMD EPYC), summing to 38 s.", "r²SCAN relaxation (5 atoms, 288 k-points, 5 steps): 10 s on 4 vCPUs (AMD EPYC).", "r²SCAN single point with band energies (5 atoms, 400 k-points, bands at 153 k-points): 17 s on 4 vCPUs (AMD EPYC).", "Together these used 5.1 vCPU-minutes."]}}